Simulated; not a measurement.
{"formula": "Ag2Au5Zn5", "space_group": "C2/m", "property": "electric field gradients and quadrupole couplings", "method": {"name": "r²SCAN", "program": "dft", "known_error": "These runs use's own PAW data, which differ from the ground state's."}, "notes": ["The gradients are for atoms at rest. Vzz is the tensor's principal value of largest size. A coupling is the size of eQVzz/h, for the isotope's tabulated quadrupole moment Q (Stone, IAEA, INDC(NDS)-0833, 2021). A site's number counts its element's sites in the structure's order.", "Spin–orbit coupling is left out, which can move the gradients at and beside Au. In our tests it moved some heavy elements' by next to nothing, and Bi's in Bi₂Se₃ by over half."], "caution": "Some of these results are doubtful; see the notes after them.", "values": {"sites": {"Ag": {"Vzz_1e21_V_per_m2": 4.59, "asymmetry": 0.24}, "Au1": {"Vzz_1e21_V_per_m2": -6.26, "asymmetry": 0.24, "Vzz_axis": "at 82° to its shortest bond (to Zn)", "isotope": "197Au", "quadrupole_coupling_size_MHz": 82.8, "highest_NQR_line_MHz": 41.8}, "Au2": {"Vzz_1e21_V_per_m2": -8.18, "asymmetry": 0.8, "Vzz_axis": "towards a neighbouring Au", "isotope": "197Au", "quadrupole_coupling_size_MHz": 108, "highest_NQR_line_MHz": 59.6}, "Au3": {"Vzz_1e21_V_per_m2": -5.09, "asymmetry": 0.24, "Vzz_axis": "along c (towards a neighbouring Au)", "isotope": "197Au", "quadrupole_coupling_size_MHz": 67.3, "highest_NQR_line_MHz": 34.0}, "Zn1": {"Vzz_1e21_V_per_m2": 3.0, "asymmetry": 0.07, "isotope": "67Zn", "quadrupole_coupling_size_MHz": 8.85, "highest_NQR_line_MHz": 2.65}, "Zn2": {"Vzz_1e21_V_per_m2": 1.57, "asymmetry": 0.34, "isotope": "67Zn", "quadrupole_coupling_size_MHz": 4.64, "highest_NQR_line_MHz": 1.36}, "Zn3": {"Vzz_1e21_V_per_m2": -2.6, "asymmetry": 0.59, "isotope": "67Zn", "quadrupole_coupling_size_MHz": 7.66, "highest_NQR_line_MHz": 2.17}}}, "structure": {"cell": {"a": 11.976, "b": 3.866, "c": 9.333, "beta": 116.54}, "sites": [["Ag", "4i", 0.4197, 0, 0.7507], ["Au", "2a", 0, 0, 0], ["Au", "4i", 0.1114, 0, 0.7726], ["Au", "4i", 0.1557, 0, 0.4967], ["Zn", "2d", 0, 0.5, 0.5], ["Zn", "4i", 0.2459, 0, 0.2643], ["Zn", "4i", 0.3398, 0, 0.0012]], "relaxed_in": "r²SCAN", "starting_structure": "a calculated one from the Alexandria database"}, "ground_state": {"method": "r²SCAN", "program": "dft", "energy_above_hull_meV_per_atom": 40, "magnetic_order": "none"}, "notes_on_the_results": {"notes": ["At Au1, a coarser mesh of k-points changes the gradient by 18%.", "At Au2, a coarser mesh of k-points changes the gradient by 9%.", "At Au3, a coarser mesh of k-points changes the gradient by 11%.", "By Löwdin's projections in the DFT code, Au1's d orbitals hold 9.78 electrons, and dxy + dx²−y² − (dxz + dyz)/2 − dz² is 0.00, with z along the axis of Vzz; Au2's d orbitals hold 9.78 electrons, and dxy + dx²−y² − (dxz + dyz)/2 − dz² is 0.00, with z along the axis of Vzz; Au3's d orbitals hold 9.79 electrons, and dxy + dx²−y² − (dxz + dyz)/2 − dz² is 0.00, with z along the axis of Vzz. These counts move charge from anions to cations, so they compare only between sites with like neighbours, and to about 0.03 electron. A positive imbalance makes Vzz more positive, but uneven p orbitals, which aren't counted, often outweigh it.", "The gradient at Au1, Au2 and Au3 is less sure than the known error says. Those of linear gold(I) were 11 to 38% too small, and those of square-planar gold(III) up to 1.9 mm/s off, most of all where the measured one is near zero.", "At Ag, Zn1, Zn2 and Zn3, a coarser mesh of k-points may change the gradient by up to a quarter, or by 0.04 × 10²¹ V/m² where it is small.", "Where the asymmetry is near 1, Vzz's sign and axis say little."]}, "run_times": {"this_property": ["r²SCAN single point with electric field gradients (12 atoms, 1,080 k-points): 53 s on 16 vCPUs (Intel Xeon).", "r²SCAN single point with electric field gradients on a coarser k-mesh as a check (12 atoms, 525 k-points): 2.2 min on 4 vCPUs (Intel Xeon).", "r²SCAN single point (12 atoms, 480 k-points): 29 s on 16 vCPUs (Intel Xeon).", "Together these used 31 vCPU-minutes."]}}